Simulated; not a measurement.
{"formula": "BaAg2TeSe4", "space_group": "I222", "property": "orbital make-up of the electronic states", "method": {"name": "r²SCAN+rVV10, with Löwdin's projections of the states", "program": "our DFT code", "known_error": "In our tests on 61 crystals, our DFT code and VASP agreed within 0.05 eV on a centre and 1 point on a share nine times in ten, but another choice of orbitals often changes a share by 10 to 60% of itself, and typically moves a centre by 0.1 eV, or by 0.3 for an early metal's d and 0.7 for a metal's p."}, "notes": ["Our DFT code projects the states on free atoms' orbitals, made orthogonal by Löwdin's method, and our own script averages over energy, so counts and shares are approximate.", "A shell's centre is the mean energy of the middle 80% of its filled states, over all its element's atoms, and its marks are the means around their 10% and 90% points. Its count includes its share of the bonds, so a formally empty shell has one too.", "Energies are from the Fermi level, and states are counted down to −12 eV, or −17 for Ba 5p, Te 5s, Te 5p and Se 4p. A shell may have gaps between its marks, so its centre is a mean and needn't be a level. Weight in a distant band can pull a mark far out, and the centre too.", "Densities of states are of both spins, and are converged to about 5%, except beside narrow peaks and in dips. Those at the Fermi level are averaged over about 0.1 eV, so beside a steep edge they take in its tail.", "The rest of the states lies in shells that aren't named, such as most elements' outer s, or in no orbital, as between the atoms. Most metals' empty p shells aren't projected on, so their neighbours' counts and shares take in part of that weight.", "The empty d shell of Ba is projected on for the shares, and not for the counts.", "The d shell of Ba is wide enough to take in part of the neighbours' states, so its weight at the Fermi level can be too high.", "These states are calculated without spin–orbit coupling, which would split Ba 5p, Se 4p and Te 5p.", "The remaining notes are on the crystal's structure and ground state.", "r²SCAN+rVV10 puts Cu's and Ag's filled d levels too high, so such a compound's gap is typically 0.6 to 1.1 eV too narrow, and can close."], "structure": {"cell": {"a": 7.12, "b": 7.593, "c": 8.395}, "sites": [["Ag", "4i", 0, 0, 0.321], ["Ba", "2b", 0.5, 0, 0], ["Te", "2d", 0, 0.5, 0], ["Se", "8k", 0.2152, 0.293, 0.1879]], "relaxed_in": "r²SCAN+rVV10", "starting_structure": "a calculated one from the Alexandria database"}, "values": {"filled_shells": {"Ag 4d": {"electrons_per_atom": 9.8, "centre_eV": -4.48, "lower_mark_eV": -5.5, "upper_mark_eV": -3.0}, "Ba 5p": {"electrons_per_atom": 6.0, "centre_eV": -13.77, "lower_mark_eV": -14.3, "upper_mark_eV": -13.2}, "Te 5s": {"electrons_per_atom": 2.0, "centre_eV": -12.54, "lower_mark_eV": -15.3, "upper_mark_eV": -4.2}, "Te 5p": {"electrons_per_atom": 3.3, "centre_eV": null, "lower_mark_eV": null, "upper_mark_eV": -3.4}, "Se 4p": {"electrons_per_atom": 4.8, "centre_eV": -3.35, "lower_mark_eV": -5.9, "upper_mark_eV": -1.3}}, "states_at_the_fermi_level_per_eV_per_atom": 0.015, "mean_states_per_eV_per_atom_in_ranges_from_the_fermi_level": {"−1.5 to 0 eV": 0.29, "−0.3 to 0 eV": 0.013, "0 to 0.3 eV": 0.22, "0 to 1.5 eV": 0.5}, "shares_at_the_fermi_level_percent": {"Se 4p": 49, "Te 5p": 32, "Ag 4d": 5, "Ba 5d": 3, "the rest": 10}, "states_at_the_fermi_level_per_eV_per_atom_of_its_element": {"Ag 4d": 0.003, "Ba 5d": 0.004, "Te 5s": 0.0, "Te 5p": 0.038, "Se 4p": 0.015}}, "ground_state": {"method": "r²SCAN+rVV10", "program": "our DFT code", "energy_above_hull_meV_per_atom": 126, "magnetic_order": "none"}, "notes_on_the_results": {"notes": ["Part of Te 5p lies far down, among the s bands, which pull its lower mark down to −10.4 eV, and can pull its centre too, which comes out at −5.46 eV, so neither is given as a value.", "Within 1.5 eV of the Fermi level the density of states, per eV and atom and averaged over about 0.1 eV, is highest (0.78) at +0.75 eV. It stays above half of that from +0.23 to +1.33 eV. Within 1.5 eV of the Fermi level it is lowest (0.008) at −0.05 eV."]}, "run_times": {"this_property": ["Our DFT code, r²SCAN+rVV10 single point with density of states, 2 runs (8 atoms, 6×6×6 k-mesh, 13×13×13 k-mesh for the density of states): 69 to 70 s each on 16 vCPUs (AMD EPYC).", "Of these, the runs added for the analysis of the shells (methods run: r²SCAN+rVV10) used 18 vCPU-minutes.", "Of these, the runs added for the analysis of the Fermi level (methods run: r²SCAN+rVV10) used 19 vCPU-minutes.", "A calculation may also rest on runs that weren't added for it."]}}